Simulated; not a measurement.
{"formula": "MgCuZn11", "space_group": "C2/m", "property": "electric field gradients and quadrupole couplings", "method": {"name": "r²SCAN", "program": "dft", "known_error": "In our tests on 74 crystals, 83 quadrupole couplings of various elements lay typically 10% from the measured ones, and within 25% four times in five, though small ones can be far off."}, "notes": ["The gradients are for atoms at rest. Vzz is the tensor's principal value of largest size. A coupling is the size of eQVzz/h, for the isotope's tabulated quadrupole moment Q (Stone, IAEA, INDC(NDS)-0833, 2021). A site's number counts its element's sites in the structure's order.", "At Mg, Zn1, Zn2, Zn3 and Zn4, a coarser mesh of k-points may change the gradient by up to a quarter, or by 0.04 × 10²¹ V/m² where it is small."], "caution": "Some of these results are doubtful; see the notes after them.", "structure": {"cell": {"a": 5.061, "b": 12.372, "c": 6.585, "beta": 112.27}, "sites": [["Mg", "2a", 0, 0, 0], ["Cu", "2c", 0, 0, 0.5], ["Zn", "2d", 0, 0.5, 0.5], ["Zn", "4e", 0.25, 0.25, 0], ["Zn", "8j", 0.1138, 0.3923, 0.2183], ["Zn", "8j", 0.167, 0.1731, 0.3545]], "relaxed_in": "r²SCAN", "starting_structure": "a calculated one from the Alexandria database"}, "values": {"sites": {"Mg": {"Vzz_1e21_V_per_m2": -0.23, "asymmetry": 0.54, "isotope": "25Mg", "quadrupole_coupling_size_MHz": 1.1, "highest_NQR_line_MHz": 0.314}, "Cu": {"Vzz_1e21_V_per_m2": 0.92, "asymmetry": 0.0, "Vzz_axis": "at 70° to its shortest bond (to Zn)", "isotope": "63Cu", "quadrupole_coupling_size_MHz": 4.88, "highest_NQR_line_MHz": 2.44}, "Zn1": {"Vzz_1e21_V_per_m2": -2.82, "asymmetry": 0.53, "isotope": "67Zn", "quadrupole_coupling_size_MHz": 8.32, "highest_NQR_line_MHz": 2.38}, "Zn2": {"Vzz_1e21_V_per_m2": 1.41, "asymmetry": 0.86, "isotope": "67Zn", "quadrupole_coupling_size_MHz": 4.17, "highest_NQR_line_MHz": 1.13}, "Zn3": {"Vzz_1e21_V_per_m2": -2.82, "asymmetry": 0.85, "isotope": "67Zn", "quadrupole_coupling_size_MHz": 8.33, "highest_NQR_line_MHz": 2.26}, "Zn4": {"Vzz_1e21_V_per_m2": 1.94, "asymmetry": 0.4, "isotope": "67Zn", "quadrupole_coupling_size_MHz": 5.72, "highest_NQR_line_MHz": 1.67}}}, "ground_state": {"method": "r²SCAN", "program": "dft", "energy_above_hull_meV_per_atom": 37, "magnetic_order": "none"}, "notes_on_the_results": {"notes": ["At Cu, a coarser mesh of k-points changes the gradient by 14%.", "By Löwdin's projections, Cu's d orbitals hold 9.82 electrons, and dxy + dx²−y² − (dxz + dyz)/2 − dz² is −0.02, with z along the axis of Vzz. These counts move charge from anions to cations, so they compare only between sites with like neighbours, and to about 0.03 electron. A positive imbalance makes Vzz more positive, but uneven p orbitals, which aren't counted, often outweigh it.", "Where the asymmetry is near 1, Vzz's sign and axis say little."]}, "run_times": {"this_property": ["r²SCAN single point with electric field gradients, 2 runs (13 atoms): 21 s (480 k-points) and 42 s (1,120 k-points) on 16 vCPUs (AMD EPYC).", "r²SCAN single point (13 atoms, 480 k-points): 31 s on 16 vCPUs (AMD EPYC).", "Together these used 25 vCPU-minutes."]}}